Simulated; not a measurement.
{"formula": "RuAl6", "space_group": "Cmcm", "property": "surface energy and work function", "of": {"face": "(1 1 0)", "termination": "Al, with 2 Al at 0.60 Å beneath it as cut"}, "method": {"name": "r²SCAN on a slab", "program": "dft", "known_error": "In our r²SCAN tests, work functions were 0.2 eV too low on average and up to 0.7 (37 faces of 16 crystals), and five elements' mean surface energies within 21% of measurement; compounds' are untested."}, "notes": ["The surface stress is rough: in our test on one face of a metal, it went from 0.8 to 1.9 N/m with the mesh and the thickness.", "The cut parts a slightly buckled plane of atoms, and a face that ends in the whole plane can have very different values.", "The cut breaks 49.7 Al–Al (2.56 to 2.94 Å) and 4.5 Ru–Al (2.62 Å) bonds per nm², for the two new faces together.", "The slab is bare and stoichiometric. A learned potential (PET-OMat) chose its cut and starting positions, from which r²SCAN relaxed it. A reconstruction may have been missed, and no other thickness was tried."], "values": {"surface_energy_J_per_m2": 1.4, "work_function_eV": 4.32, "tensile_surface_stress_averaged_over_directions_N_per_m": 2.2, "outer_atoms_move_out_from_slab_middle_A": {"Al": -0.04}}, "structure": {"cell": {"a": 7.465, "b": 6.505, "c": 8.945}, "sites": [["Ru", "4c", 0, 0.0349, 0.25], ["Al", "8e", 0.1806, 0, 0], ["Al", "8f", 0, 0.3577, 0.0988], ["Al", "8g", 0.1805, 0.7007, 0.25]], "relaxed_in": "r²SCAN", "starting_structure": "a calculated one from the Materials Project", "slab": {"atoms": 42, "thickness_A": 14.7, "surface_cell": {"a": 4.95, "b": 8.94, "gamma": 90.0}}}, "ground_state": {"method": "r²SCAN", "program": "dft", "energy_above_hull_meV_per_atom": 0, "magnetic_order": "none"}, "notes_on_the_results": {"notes": ["Another cut of this face gives 1.36 J/m²."]}, "run_times": {"this_property": ["The learned potential PET-OMat, screening and relaxations of candidate slabs, 3 runs (at most 112 atoms): from 60 s (1 face) to 4.3 min (13 faces) on 16 vCPUs (Intel Xeon), summing to 6.5 min.", "r²SCAN relaxation in a fixed cell, 6 runs (cell with vacuum): from 1.8 min (28 atoms, 64 k-points, 3 steps) to 10 min (56 atoms, 30 k-points, 5 steps) on 16 vCPUs, summing to 32 min.", "r²SCAN single point, 11 runs: from 15 s (14 atoms, 968 k-points) to 1.9 min (56 atoms, 72 k-points, cell with vacuum) on 16 vCPUs, summing to 9.1 min.", "Together these used 13 vCPU-hours.", "These runs were for 6 cuts of its faces together."]}}